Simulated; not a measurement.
{"material": "amorphous B₀.₆Be₀.₄O₁.₃ on 4H-SiC", "family": "amorphous insulators on GaN and silicon carbide", "design": {"channel": "4H-SiC", "host": "B", "guest": "Be", "share": 0.4, "nitrogen": 0}, "what": "one periodic stack of amorphous B₀.₆Be₀.₄O₁.₃ and 4H-SiC(0001), with two interfaces", "formula": "Be23B34C120H24O86Si120", "method": "Quenched from the melt with the learned potential PET-MAD, and partly relaxed in r²SCAN with the channel's inner planes held. The barriers use this stack's line-up, HSE06 edges for the channel, and dielectric-dependent PBE0 edges for the vibrating glass. The channel is two mirrored halves, whose backs are capped with hydrogen and face each other across a gap.", "check_against_measurements": {"summary": "Barriers for holes were compared with 18 photoemission values from three groups, mostly of simple oxides on GaN. A change of insulator within one group's values was 0.63 eV off, against 1.03 eV for predicting no change, but among the metal oxides alone it was hardly better than predicting no change. Barriers for electrons failed the same check (1.6 eV off, no better than no change), and oxynitrides, the interface's own dipole and the other properties are unchecked.", "properties": {"barrier for holes": {"bar": "missed, with an error in a change of 0.63 eV, where 0.5 was allowed and predicting no change gives 1.03", "least_change_taken_as_resolved": "0.65 eV"}}, "failed": {"barrier for electrons": "an error in a change of 1.63 eV, against a bar of 0.50 and 1.60 for predicting no change"}}, "known_limit": "Against 12 measured cases on GaN and SiC, ten of this method's conduction edges were within about 0.8 eV, as often high as low. MgO's was about 3 eV too low, and that of an oxide of Al and Ti 1.5 eV too high. So a change in the barrier for electrons between insulators was no better than predicting none.", "caveats": ["By our own rule, a cell is partly crystallised if its cations' strongest Bragg peak is over half a perfect crystal's. Glassy ones have 0.15 to 0.4 of it, and some lie between.", "The hybrid's gaps of these glasses can miss those of real films by about 2 eV either way. Silica's is 9.9 eV against a measured 8.9 (Afanas'ev and Stesmans, 2000), and MgO's barriers on GaN are 2.3 eV for holes and 0.1 for electrons, against a measured 1.2 and 2.8 (Supardan and colleagues, 2019)."], "quench_ps": 13.8, "partly_crystallised": false, "strongest_bragg_peak_of_the_cations": 0.25, "barriers_ev": {"electrons": 3.02, "holes": 3.031}, "r2scan_gap_at_one_k_point_ev": 2.939, "largest_force_left_ev_angstrom": 0.026, "structure_from_learned_potential": {"lattice_angstrom": [[9.228, 5.328, 0.0], [-9.228, 5.328, 0.0], [0.0, 0.0, 46.78]], "sites_fractional": [["Si", 0.9983, 0.497, 0.5847], ["Si", 0.1659, 0.8308, 0.5883], ["Si", 0.9924, 0.9971, 0.5869], ["Si", 0.1663, 0.3286, 0.5845], ["Si", 0.3305, 0.6645, 0.5843], ["Si", 0.327, 0.1686, 0.5853], ["Si", 0.4956, 0.5081, 0.5856], ["Si", 0.6666, 0.8378, 0.5863], ["Si", 0.4992, 0.0037, 0.5851], ["Si", 0.6615, 0.334, 0.5851], ["Si", 0.8278, 0.6644, 0.5867], ["Si", 0.8346, 0.1729, 0.5854], ["C", 0.1643, 0.6656, 0.5728], ["C", 0.3303, 0.0012, 0.5733], ["C", 0.1602, 0.1614, 0.5714], ["C", 0.3294, 0.4989, 0.5712], ["C", 0.4975, 0.8344, 0.5728], ["C", 0.4961, 0.3376, 0.573], ["C", 0.6646, 0.6694, 0.5723], ["C", 0.8308, 0.0042, 0.5724], ["C", 0.6662, 0.1698, 0.5721], ["C", 0.8312, 0.499, 0.5724], ["C", 0.998, 0.8311, 0.5742], ["C", 0.0018, 0.3337, 0.5717], ["Si", 0.166, 0.6666, 0.5321], ["Si", 0.3321, 0.9999, 0.5325], ["Si", 0.165, 0.165, 0.5317], ["Si", 0.3328, 0.4996, 0.5314], ["Si", 0.4999, 0.8337, 0.5321], ["Si", 0.4993, 0.3345, 0.5321], ["Si", 0.6665, 0.6672, 0.5322], ["Si", 0.8331, 0.0009, 0.5322], ["Si", 0.6668, 0.1672, 0.5318], ["Si", 0.833, 0.5, 0.532], ["Si", 0.9998, 0.8329, 0.533], ["Si", 0.0004, 0.3331, 0.5316], ["C", 0.1667, 0.5, 0.5187], ["C", 0.3333, 0.8333, 0.5187], ["C", 0.1667, 1.0, 0.5187], ["C", 0.3333, 0.3333, 0.5187], ["C", 0.5, 0.6667, 0.5187], ["C", 0.5, 0.1667, 0.5187], ["C", 0.6667, 0.5, 0.5187], ["C", 0.8333, 0.8333, 0.5187], ["C", 0.6667, 1.0, 0.5187], ["C", 0.8333, 0.3333, 0.5187], ["C", 0.0, 0.6667, 0.5187], ["C", 0.0, 0.1667, 0.5187], ["Si", 0.1667, 0.5, 0.4782], ["Si", 0.3333, 0.8333, 0.4782], ["Si", 0.1667, 1.0, 0.4782], ["Si", 0.3333, 0.3333, 0.4782], ["Si", 0.5, 0.6667, 0.4782], ["Si", 0.5, 0.1667, 0.4782], ["Si", 0.6667, 0.5, 0.4782], ["Si", 0.8333, 0.8333, 0.4782], ["Si", 0.6667, 1.0, 0.4782], ["Si", 0.8333, 0.3333, 0.4782], ["Si", 0.0, 0.6667, 0.4782], ["Si", 0.0, 0.1667, 0.4782], ["C", 0.1667, 0.6667, 0.4647], ["C", 0.3333, 0.0, 0.4647], ["C", 0.1667, 0.1667, 0.4647], ["C", 0.3333, 0.5, 0.4647], ["C", 0.5, 0.8333, 0.4647], ["C", 0.5, 0.3333, 0.4647], ["C", 0.6667, 0.6667, 0.4647], ["C", 0.8333, 0.0, 0.4647], ["C", 0.6667, 0.1667, 0.4647], ["C", 0.8333, 0.5, 0.4647], ["C", 0.0, 0.8333, 0.4647], ["C", 0.0, 0.3333, 0.4647], ["Si", 0.1667, 0.6667, 0.4243], ["Si", 0.3333, 0.0, 0.4243], ["Si", 0.1667, 0.1667, 0.4243], ["Si", 0.3333, 0.5, 0.4243], ["Si", 0.5, 0.8333, 0.4243], ["Si", 0.5, 0.3333, 0.4243], ["Si", 0.6667, 0.6667, 0.4243], ["Si", 0.8333, 0.0, 0.4243], ["Si", 0.6667, 0.1667, 0.4243], ["Si", 0.8333, 0.5, 0.4243], ["Si", 0.0, 0.8333, 0.4243], ["Si", 0.0, 0.3333, 0.4243], ["C", 1.0, 0.5, 0.411], ["C", 0.1667, 0.8333, 0.411], ["C", 0.0, 0.0, 0.411], ["C", 0.1667, 0.3333, 0.411], ["C", 0.3333, 0.6667, 0.411], ["C", 0.3333, 0.1667, 0.411], ["C", 0.5, 0.5, 0.411], ["C", 0.6667, 0.8333, 0.411], ["C", 0.5, 1.0, 0.411], ["C", 0.6667, 0.3333, 0.411], ["C", 0.8333, 0.6667, 0.411], ["C", 0.8333, 0.1667, 0.411], ["Si", 1.0, 0.5, 0.3705], ["Si", 0.1667, 0.8333, 0.3705], ["Si", 0.0, 0.0, 0.3705], ["Si", 0.1667, 0.3333, 0.3705], ["Si", 0.3333, 0.6667, 0.3705], ["Si", 0.3333, 0.1667, 0.3705], ["Si", 0.5, 0.5, 0.3705], ["Si", 0.6667, 0.8333, 0.3705], ["Si", 0.5, 1.0, 0.3705], ["Si", 0.6667, 0.3333, 0.3705], ["Si", 0.8333, 0.6667, 0.3705], ["Si", 0.8333, 0.1667, 0.3705], ["C", 0.1667, 0.6667, 0.357], ["C", 0.3333, 0.0, 0.357], ["C", 0.1667, 0.1667, 0.357], ["C", 0.3333, 0.5, 0.357], ["C", 0.5, 0.8333, 0.357], ["C", 0.5, 0.3333, 0.357], ["C", 0.6667, 0.6667, 0.357], ["C", 0.8333, 0.0, 0.357], ["C", 0.6667, 0.1667, 0.357], ["C", 0.8333, 0.5, 0.357], ["C", 0.0, 0.8333, 0.357], ["C", 0.0, 0.3333, 0.357], ["H", 0.1667, 0.6667, 0.3342], ["H", 0.3333, 0.0, 0.3342], ["H", 0.1667, 0.1667, 0.3342], ["H", 0.3333, 0.5, 0.3342], ["H", 0.5, 0.8333, 0.3342], ["H", 0.5, 0.3333, 0.3342], ["H", 0.6667, 0.6667, 0.3342], ["H", 0.8333, 0.0, 0.3342], ["H", 0.6667, 0.1667, 0.3342], ["H", 0.8333, 0.5, 0.3342], ["H", 0.0, 0.8333, 0.3342], ["H", 0.0, 0.3333, 0.3342], ["Si", 0.0004, 0.5074, 0.0008], ["Si", 0.1731, 0.8448, 0.999], ["Si", 0.997, 0.9979, 0.0004], ["Si", 0.1682, 0.3389, 0.0021], ["Si", 0.3319, 0.6626, 0.0002], ["Si", 0.3323, 0.166, 0.001], ["Si", 0.4914, 0.4986, 0.0002], ["Si", 0.6633, 0.8345, 0.9994], ["Si", 0.5049, 0.0051, 0.0003], ["Si", 0.6674, 0.339, 0.9995], ["Si", 0.8357, 0.6752, 0.9997], ["Si", 0.8427, 0.1753, 0.9989], ["C", 0.1692, 0.6742, 0.0122], ["C", 0.338, 0.0037, 0.0142], ["C", 0.1641, 0.1673, 0.0129], ["C", 0.3316, 0.501, 0.016], ["C", 0.4982, 0.8341, 0.0129], ["C", 0.4986, 0.3346, 0.013], ["C", 0.6643, 0.6674, 0.0124], ["C", 0.8317, 0.0017, 0.0127], ["C", 0.6722, 0.1724, 0.0124], ["C", 0.8326, 0.5059, 0.013], ["C", 0.0036, 0.8365, 0.0139], ["C", 0.0025, 0.3406, 0.0143], ["Si", 0.1673, 0.6683, 0.0534], ["Si", 0.3341, 0.0002, 0.0541], ["Si", 0.166, 0.1665, 0.0538], ["Si", 0.3331, 0.5003, 0.0549], ["Si", 0.4996, 0.8332, 0.0536], ["Si", 0.4998, 0.3335, 0.0536], ["Si", 0.6661, 0.6668, 0.0534], ["Si", 0.8328, 0.0002, 0.0535], ["Si", 0.6679, 0.1678, 0.0533], ["Si", 0.8329, 0.5011, 0.0536], ["Si", 0.0009, 0.8336, 0.0539], ["Si", 0.0003, 0.3347, 0.0542], ["C", 0.1667, 0.5, 0.0672], ["C", 0.3333, 0.8333, 0.0672], ["C", 0.1667, 1.0, 0.0672], ["C", 0.3333, 0.3333, 0.0672], ["C", 0.5, 0.6667, 0.0672], ["C", 0.5, 0.1667, 0.0672], ["C", 0.6667, 0.5, 0.0672], ["C", 0.8333, 0.8333, 0.0672], ["C", 0.6667, 1.0, 0.0672], ["C", 0.8333, 0.3333, 0.0672], ["C", 0.0, 0.6667, 0.0672], ["C", 0.0, 0.1667, 0.0672], ["Si", 0.1667, 0.5, 0.1076], ["Si", 0.3333, 0.8333, 0.1076], ["Si", 0.1667, 1.0, 0.1076], ["Si", 0.3333, 0.3333, 0.1076], ["Si", 0.5, 0.6667, 0.1076], ["Si", 0.5, 0.1667, 0.1076], ["Si", 0.6667, 0.5, 0.1076], ["Si", 0.8333, 0.8333, 0.1076], ["Si", 0.6667, 1.0, 0.1076], ["Si", 0.8333, 0.3333, 0.1076], ["Si", 0.0, 0.6667, 0.1076], ["Si", 0.0, 0.1667, 0.1076], ["C", 0.1667, 0.6667, 0.1211], ["C", 0.3333, 0.0, 0.1211], ["C", 0.1667, 0.1667, 0.1211], ["C", 0.3333, 0.5, 0.1211], ["C", 0.5, 0.8333, 0.1211], ["C", 0.5, 0.3333, 0.1211], ["C", 0.6667, 0.6667, 0.1211], ["C", 0.8333, 0.0, 0.1211], ["C", 0.6667, 0.1667, 0.1211], ["C", 0.8333, 0.5, 0.1211], ["C", 0.0, 0.8333, 0.1211], ["C", 0.0, 0.3333, 0.1211], ["Si", 0.1667, 0.6667, 0.1615], ["Si", 0.3333, 0.0, 0.1615], ["Si", 0.1667, 0.1667, 0.1615], ["Si", 0.3333, 0.5, 0.1615], ["Si", 0.5, 0.8333, 0.1615], ["Si", 0.5, 0.3333, 0.1615], ["Si", 0.6667, 0.6667, 0.1615], ["Si", 0.8333, 0.0, 0.1615], ["Si", 0.6667, 0.1667, 0.1615], ["Si", 0.8333, 0.5, 0.1615], ["Si", 0.0, 0.8333, 0.1615], ["Si", 0.0, 0.3333, 0.1615], ["C", 1.0, 0.5, 0.1748], ["C", 0.1667, 0.8333, 0.1748], ["C", 0.0, 0.0, 0.1748], ["C", 0.1667, 0.3333, 0.1748], ["C", 0.3333, 0.6667, 0.1748], ["C", 0.3333, 0.1667, 0.1748], ["C", 0.5, 0.5, 0.1748], ["C", 0.6667, 0.8333, 0.1748], ["C", 0.5, 1.0, 0.1748], ["C", 0.6667, 0.3333, 0.1748], ["C", 0.8333, 0.6667, 0.1748], ["C", 0.8333, 0.1667, 0.1748], ["Si", 1.0, 0.5, 0.2153], ["Si", 0.1667, 0.8333, 0.2153], ["Si", 0.0, 0.0, 0.2153], ["Si", 0.1667, 0.3333, 0.2153], ["Si", 0.3333, 0.6667, 0.2153], ["Si", 0.3333, 0.1667, 0.2153], ["Si", 0.5, 0.5, 0.2153], ["Si", 0.6667, 0.8333, 0.2153], ["Si", 0.5, 1.0, 0.2153], ["Si", 0.6667, 0.3333, 0.2153], ["Si", 0.8333, 0.6667, 0.2153], ["Si", 0.8333, 0.1667, 0.2153], ["C", 0.1667, 0.6667, 0.2288], ["C", 0.3333, 0.0, 0.2288], ["C", 0.1667, 0.1667, 0.2288], ["C", 0.3333, 0.5, 0.2288], ["C", 0.5, 0.8333, 0.2288], ["C", 0.5, 0.3333, 0.2288], ["C", 0.6667, 0.6667, 0.2288], ["C", 0.8333, 0.0, 0.2288], ["C", 0.6667, 0.1667, 0.2288], ["C", 0.8333, 0.5, 0.2288], ["C", 0.0, 0.8333, 0.2288], ["C", 0.0, 0.3333, 0.2288], ["H", 0.1667, 0.6667, 0.2517], ["H", 0.3333, 0.0, 0.2517], ["H", 0.1667, 0.1667, 0.2517], ["H", 0.3333, 0.5, 0.2517], ["H", 0.5, 0.8333, 0.2517], ["H", 0.5, 0.3333, 0.2517], ["H", 0.6667, 0.6667, 0.2517], ["H", 0.8333, 0.0, 0.2517], ["H", 0.6667, 0.1667, 0.2517], ["H", 0.8333, 0.5, 0.2517], ["H", 0.0, 0.8333, 0.2517], ["H", 0.0, 0.3333, 0.2517], ["O", 0.8545, 0.7584, 0.7212], ["B", 0.5405, 0.2196, 0.8624], ["O", 0.6338, 0.7879, 0.7435], ["O", 0.318, 0.1418, 0.9664], ["B", 0.999, 0.515, 0.9374], ["O", 0.9826, 0.9724, 0.9654], ["B", 0.3939, 0.6345, 0.9143], ["O", 0.2102, 0.2143, 0.6618], ["O", 0.3193, 0.4902, 0.925], ["B", 0.8739, 0.893, 0.79], ["Be", 0.9125, 0.19, 0.8356], ["B", 0.8802, 0.5697, 0.8976], ["O", 0.5516, 0.1293, 0.6653], ["O", 0.2656, 0.016, 0.7878], ["O", 0.4511, 0.1116, 0.7201], ["O", 0.2356, 0.1985, 0.7114], ["B", 0.2542, 0.9121, 0.8025], ["O", 0.1417, 0.3973, 0.8765], ["O", 0.878, 0.8538, 0.9232], ["B", 0.9026, 0.8411, 0.9515], ["O", 0.7757, 0.8415, 0.8782], ["B", 0.7758, 0.9546, 0.8693], ["O", 0.1327, 0.3447, 0.7596], ["Be", 0.0976, 0.6651, 0.8279], ["O", 0.4184, 0.6206, 0.6633], ["B", 0.7858, 0.0702, 0.7882], ["B", 0.5492, 0.7463, 0.719], ["B", 0.9004, 0.3423, 0.633], ["O", 0.18, 0.8159, 0.6223], ["Be", 0.1995, 0.9567, 0.8916], ["O", 0.3265, 0.6262, 0.966], ["O", 0.9879, 0.4722, 0.62], ["Be", 0.0057, 0.8001, 0.7351], ["Be", 0.2696, 0.4507, 0.7744], ["O", 0.278, 0.0396, 0.9214], ["B", 0.8417, 0.476, 0.6695], ["O", 0.7019, 0.4484, 0.6664], ["O", 0.4464, 0.483, 0.9667], ["O", 0.9975, 0.7111, 0.7641], ["O", 0.0849, 0.7046, 0.7199], ["O", 0.0076, 0.9984, 0.7843], ["B", 0.0831, 0.6616, 0.6919], ["Be", 0.8207, 0.9065, 0.6361], ["O", 0.9145, 0.2852, 0.7351], ["O", 0.0409, 0.1507, 0.8411], ["O", 0.6519, 0.2857, 0.7473], ["O", 0.8545, 0.5049, 0.7346], ["O", 0.8014, 0.6414, 0.621], ["B", 0.4857, 0.416, 0.7566], ["O", 0.4537, 0.7813, 0.7097], ["O", 0.9433, 0.3467, 0.8464], ["Be", 0.8755, 0.8388, 0.6941], ["Be", 0.6493, 0.284, 0.6523], ["B", 0.3267, 0.494, 0.9561], ["O", 0.8798, 0.1992, 0.9651], ["Be", 0.6981, 0.5003, 0.6346], ["Be", 0.2235, 0.7114, 0.8775], ["O", 0.1789, 0.3147, 0.6195], ["Be", 0.4047, 0.192, 0.9091], ["B", 0.5966, 0.0583, 0.9409], ["B", 0.9391, 0.0435, 0.6805], ["O", 0.1978, 0.6827, 0.676], ["B", 0.0748, 0.4429, 0.8589], ["O", 0.949, 0.6011, 0.6786], ["Be", 0.0214, 0.3132, 0.9514], ["O", 0.5139, 0.0318, 0.6193], ["O", 0.6534, 0.3449, 0.6204], ["O", 0.1222, 0.038, 0.8782], ["O", 0.6292, 0.9666, 0.9268], ["B", 0.6052, 0.8383, 0.938], ["O", 0.3004, 0.657, 0.8989], ["O", 0.9964, 0.5189, 0.9664], ["O", 0.6295, 0.1845, 0.9284], ["O", 0.0688, 0.5244, 0.7544], ["O", 0.6378, 0.504, 0.7475], ["O", 0.8378, 0.7503, 0.7937], ["O", 0.6699, 0.3546, 0.965], ["Be", 0.6934, 0.6752, 0.7321], ["O", 0.8362, 0.4497, 0.883], ["O", 0.6514, 0.2549, 0.8477], ["O", 0.6762, 0.8455, 0.6207], ["O", 0.7015, 0.0613, 0.765], ["O", 0.6555, 0.8313, 0.9645], ["O", 0.8469, 0.7093, 0.9649], ["O", 0.5844, 0.65, 0.7055], ["B", 0.2339, 0.2376, 0.6335], ["O", 0.4262, 0.2689, 0.7541], ["B", 0.4915, 0.0089, 0.6476], ["O", 0.8617, 0.1793, 0.8047], ["O", 0.7598, 0.9231, 0.7923], ["O", 0.2021, 0.835, 0.8791], ["B", 0.8342, 0.7829, 0.8981], ["O", 0.9585, 0.6313, 0.8129], ["O", 0.5114, 0.0103, 0.9653], ["O", 0.0262, 0.9918, 0.694], ["O", 0.8241, 0.9108, 0.6702], ["O", 0.1901, 0.8808, 0.9637], ["O", 0.4817, 0.5309, 0.6212], ["O", 0.0411, 0.4213, 0.9263], ["B", 0.134, 0.061, 0.715], ["Be", 0.7404, 0.185, 0.7421], ["B", 0.0002, 0.5958, 0.7444], ["O", 0.2393, 0.807, 0.8171], ["O", 0.4085, 0.8742, 0.6582], ["Be", 0.8648, 0.2039, 0.7056], ["O", 0.9499, 0.169, 0.6842], ["O", 0.1295, 0.5911, 0.8535], ["O", 0.8451, 0.2087, 0.6207], ["O", 0.97, 0.9896, 0.6212], ["Be", 0.6237, 0.8843, 0.7674], ["O", 0.4716, 0.8211, 0.783], ["Be", 0.1797, 0.4698, 0.9053], ["B", 0.3752, 0.6968, 0.7905], ["O", 0.7781, 0.061, 0.8582], ["O", 0.2794, 0.5694, 0.7967], ["O", 0.4247, 0.1785, 0.8761], ["Be", 0.1415, 0.0188, 0.7703], ["Be", 0.477, 0.5452, 0.6839], ["Be", 0.8124, 0.357, 0.8576], ["O", 0.8386, 0.6682, 0.8887], ["B", 0.4152, 0.6018, 0.6346], ["B", 0.2596, 0.0165, 0.9505], ["B", 0.2925, 0.2708, 0.6859], ["B", 0.9307, 0.6949, 0.7914], ["Be", 0.2491, 0.772, 0.6455], ["O", 0.7016, 0.129, 0.71], ["O", 0.3358, 0.6521, 0.6197], ["O", 0.422, 0.4842, 0.7663], ["Be", 0.3788, 0.7431, 0.6806], ["O", 0.9638, 0.6008, 0.9221], ["O", 0.313, 0.1845, 0.62], ["O", 0.5156, 0.3221, 0.925], ["Be", 0.5588, 0.1034, 0.6995], ["O", 0.8454, 0.35, 0.6601], ["O", 0.122, 0.9748, 0.7375], ["O", 0.4227, 0.3883, 0.6858], ["B", 0.0869, 0.1002, 0.8597], ["B", 0.7203, 0.4353, 0.7437], ["B", 0.6023, 0.2907, 0.9397], ["O", 0.5361, 0.7189, 0.9208], ["B", 0.0387, 0.3826, 0.7502], ["B", 0.4982, 0.2108, 0.7401], ["O", 0.1767, 0.3595, 0.9663]]}, "structure_after_r2scan": {"lattice_angstrom": [[9.228, 5.328, 0.0], [-9.228, 5.328, 0.0], [0.0, 0.0, 46.78]], "sites_fractional": [["Si", 0.9982, 0.4939, 0.5846], ["Si", 0.171, 0.8281, 0.5888], ["Si", 0.9952, 0.9952, 0.5867], ["Si", 0.1668, 0.3272, 0.584], ["Si", 0.3318, 0.6622, 0.5845], ["Si", 0.3279, 0.1666, 0.5851], ["Si", 0.4974, 0.5049, 0.585], ["Si", 0.6689, 0.8352, 0.5866], ["Si", 0.5005, 0.0021, 0.5852], ["Si", 0.662, 0.3313, 0.5849], ["Si", 0.8306, 0.6628, 0.5866], ["Si", 0.8367, 0.1705, 0.5856], ["C", 0.1652, 0.6622, 0.5727], ["C", 0.3321, 0.9999, 0.5734], ["C", 0.1616, 0.1602, 0.5712], ["C", 0.3307, 0.4976, 0.5711], ["C", 0.4989, 0.8326, 0.5733], ["C", 0.4972, 0.3349, 0.5728], ["C", 0.6668, 0.6674, 0.5723], ["C", 0.8324, 0.002, 0.5725], ["C", 0.6677, 0.1677, 0.5723], ["C", 0.8317, 0.4969, 0.5724], ["C", 0.0015, 0.8293, 0.5744], ["C", 0.0024, 0.3316, 0.5714], ["Si", 0.1661, 0.6659, 0.5321], ["Si", 0.3322, 0.9997, 0.5325], ["Si", 0.165, 0.1647, 0.5316], ["Si", 0.3327, 0.4996, 0.5313], ["Si", 0.5001, 0.8333, 0.5323], ["Si", 0.4995, 0.334, 0.532], ["Si", 0.6669, 0.667, 0.5321], ["Si", 0.8332, 0.0006, 0.5323], ["Si", 0.6672, 0.167, 0.5319], ["Si", 0.833, 0.4997, 0.532], ["Si", 0.0007, 0.8326, 0.5331], ["Si", 0.0005, 0.3327, 0.5315], ["C", 0.1667, 0.5, 0.5187], ["C", 0.3333, 0.8333, 0.5187], ["C", 0.1667, 1.0, 0.5187], ["C", 0.3333, 0.3333, 0.5187], ["C", 0.5, 0.6667, 0.5187], ["C", 0.5, 0.1667, 0.5187], ["C", 0.6667, 0.5, 0.5187], ["C", 0.8333, 0.8333, 0.5187], ["C", 0.6667, 1.0, 0.5187], ["C", 0.8333, 0.3333, 0.5187], ["C", 0.0, 0.6667, 0.5187], ["C", 0.0, 0.1667, 0.5187], ["Si", 0.1667, 0.5, 0.4782], ["Si", 0.3333, 0.8333, 0.4782], ["Si", 0.1667, 1.0, 0.4782], ["Si", 0.3333, 0.3333, 0.4782], ["Si", 0.5, 0.6667, 0.4782], ["Si", 0.5, 0.1667, 0.4782], ["Si", 0.6667, 0.5, 0.4782], ["Si", 0.8333, 0.8333, 0.4782], ["Si", 0.6667, 1.0, 0.4782], ["Si", 0.8333, 0.3333, 0.4782], ["Si", 0.0, 0.6667, 0.4782], ["Si", 0.0, 0.1667, 0.4782], ["C", 0.1667, 0.6667, 0.4647], ["C", 0.3333, 0.0, 0.4647], ["C", 0.1667, 0.1667, 0.4647], ["C", 0.3333, 0.5, 0.4647], ["C", 0.5, 0.8333, 0.4647], ["C", 0.5, 0.3333, 0.4647], ["C", 0.6667, 0.6667, 0.4647], ["C", 0.8333, 0.0, 0.4647], ["C", 0.6667, 0.1667, 0.4647], ["C", 0.8333, 0.5, 0.4647], ["C", 0.0, 0.8333, 0.4647], ["C", 0.0, 0.3333, 0.4647], ["Si", 0.1667, 0.6667, 0.4243], ["Si", 0.3333, 0.0, 0.4243], ["Si", 0.1667, 0.1667, 0.4243], ["Si", 0.3333, 0.5, 0.4243], ["Si", 0.5, 0.8333, 0.4243], ["Si", 0.5, 0.3333, 0.4243], ["Si", 0.6667, 0.6667, 0.4243], ["Si", 0.8333, 0.0, 0.4243], ["Si", 0.6667, 0.1667, 0.4243], ["Si", 0.8333, 0.5, 0.4243], ["Si", 0.0, 0.8333, 0.4243], ["Si", 0.0, 0.3333, 0.4243], ["C", 1.0, 0.5, 0.411], ["C", 0.1667, 0.8333, 0.411], ["C", 0.0, 0.0, 0.411], ["C", 0.1667, 0.3333, 0.411], ["C", 0.3333, 0.6667, 0.411], ["C", 0.3333, 0.1667, 0.411], ["C", 0.5, 0.5, 0.411], ["C", 0.6667, 0.8333, 0.411], ["C", 0.5, 1.0, 0.411], ["C", 0.6667, 0.3333, 0.411], ["C", 0.8333, 0.6667, 0.411], ["C", 0.8333, 0.1667, 0.411], ["Si", 1.0, 0.5, 0.3705], ["Si", 0.1667, 0.8333, 0.3705], ["Si", 0.0, 0.0, 0.3705], ["Si", 0.1667, 0.3333, 0.3705], ["Si", 0.3333, 0.6667, 0.3705], ["Si", 0.3333, 0.1667, 0.3705], ["Si", 0.5, 0.5, 0.3705], ["Si", 0.6667, 0.8333, 0.3705], ["Si", 0.5, 1.0, 0.3705], ["Si", 0.6667, 0.3333, 0.3705], ["Si", 0.8333, 0.6667, 0.3705], ["Si", 0.8333, 0.1667, 0.3705], ["C", 0.1667, 0.6667, 0.357], ["C", 0.3333, 0.0, 0.357], ["C", 0.1667, 0.1667, 0.357], ["C", 0.3333, 0.5, 0.357], ["C", 0.5, 0.8333, 0.357], ["C", 0.5, 0.3333, 0.357], ["C", 0.6667, 0.6667, 0.357], ["C", 0.8333, 0.0, 0.357], ["C", 0.6667, 0.1667, 0.357], ["C", 0.8333, 0.5, 0.357], ["C", 0.0, 0.8333, 0.357], ["C", 0.0, 0.3333, 0.357], ["H", 0.1667, 0.6667, 0.3342], ["H", 0.3333, 0.0, 0.3342], ["H", 0.1667, 0.1667, 0.3342], ["H", 0.3333, 0.5, 0.3342], ["H", 0.5, 0.8333, 0.3342], ["H", 0.5, 0.3333, 0.3342], ["H", 0.6667, 0.6667, 0.3342], ["H", 0.8333, 0.0, 0.3342], ["H", 0.6667, 0.1667, 0.3342], ["H", 0.8333, 0.5, 0.3342], ["H", 0.0, 0.8333, 0.3342], ["H", 0.0, 0.3333, 0.3342], ["Si", 0.0002, 0.5044, 0.0007], ["Si", 0.1727, 0.8414, 0.9993], ["Si", 0.9965, 0.9951, 0.0001], ["Si", 0.1685, 0.3363, 0.0024], ["Si", 0.3323, 0.6607, 0.0002], ["Si", 0.3321, 0.1634, 0.0005], ["Si", 0.4924, 0.4964, 0.0006], ["Si", 0.6639, 0.8326, 0.9995], ["Si", 0.5048, 0.003, 0.0003], ["Si", 0.6673, 0.3369, 0.9995], ["Si", 0.8354, 0.6722, 1.0], ["Si", 0.8428, 0.1726, 0.9991], ["C", 0.169, 0.6713, 0.0121], ["C", 0.3381, 0.0016, 0.0141], ["C", 0.1643, 0.1648, 0.0127], ["C", 0.3322, 0.4993, 0.0161], ["C", 0.4985, 0.8325, 0.0128], ["C", 0.4985, 0.3319, 0.013], ["C", 0.6647, 0.6657, 0.0125], ["C", 0.8321, 0.9996, 0.0128], ["C", 0.6721, 0.1705, 0.0123], ["C", 0.8329, 0.5034, 0.013], ["C", 0.0037, 0.8344, 0.0139], ["C", 0.0026, 0.3386, 0.0144], ["Si", 0.1673, 0.6679, 0.0533], ["Si", 0.3342, 0.9999, 0.054], ["Si", 0.1659, 0.1659, 0.0537], ["Si", 0.333, 0.5, 0.0549], ["Si", 0.4995, 0.8329, 0.0535], ["Si", 0.4995, 0.3328, 0.0536], ["Si", 0.6661, 0.6663, 0.0534], ["Si", 0.8328, 0.9998, 0.0534], ["Si", 0.6679, 0.1675, 0.0532], ["Si", 0.833, 0.5007, 0.0536], ["Si", 0.0009, 0.8333, 0.0539], ["Si", 0.0003, 0.3343, 0.0542], ["C", 0.1667, 0.5, 0.0672], ["C", 0.3333, 0.8333, 0.0672], ["C", 0.1667, 1.0, 0.0672], ["C", 0.3333, 0.3333, 0.0672], ["C", 0.5, 0.6667, 0.0672], ["C", 0.5, 0.1667, 0.0672], ["C", 0.6667, 0.5, 0.0672], ["C", 0.8333, 0.8333, 0.0672], ["C", 0.6667, 1.0, 0.0672], ["C", 0.8333, 0.3333, 0.0672], ["C", 0.0, 0.6667, 0.0672], ["C", 0.0, 0.1667, 0.0672], ["Si", 0.1667, 0.5, 0.1076], ["Si", 0.3333, 0.8333, 0.1076], ["Si", 0.1667, 1.0, 0.1076], ["Si", 0.3333, 0.3333, 0.1076], ["Si", 0.5, 0.6667, 0.1076], ["Si", 0.5, 0.1667, 0.1076], ["Si", 0.6667, 0.5, 0.1076], ["Si", 0.8333, 0.8333, 0.1076], ["Si", 0.6667, 1.0, 0.1076], ["Si", 0.8333, 0.3333, 0.1076], ["Si", 0.0, 0.6667, 0.1076], ["Si", 0.0, 0.1667, 0.1076], ["C", 0.1667, 0.6667, 0.1211], ["C", 0.3333, 0.0, 0.1211], ["C", 0.1667, 0.1667, 0.1211], ["C", 0.3333, 0.5, 0.1211], ["C", 0.5, 0.8333, 0.1211], ["C", 0.5, 0.3333, 0.1211], ["C", 0.6667, 0.6667, 0.1211], ["C", 0.8333, 0.0, 0.1211], ["C", 0.6667, 0.1667, 0.1211], ["C", 0.8333, 0.5, 0.1211], ["C", 0.0, 0.8333, 0.1211], ["C", 0.0, 0.3333, 0.1211], ["Si", 0.1667, 0.6667, 0.1615], ["Si", 0.3333, 0.0, 0.1615], ["Si", 0.1667, 0.1667, 0.1615], ["Si", 0.3333, 0.5, 0.1615], ["Si", 0.5, 0.8333, 0.1615], ["Si", 0.5, 0.3333, 0.1615], ["Si", 0.6667, 0.6667, 0.1615], ["Si", 0.8333, 0.0, 0.1615], ["Si", 0.6667, 0.1667, 0.1615], ["Si", 0.8333, 0.5, 0.1615], ["Si", 0.0, 0.8333, 0.1615], ["Si", 0.0, 0.3333, 0.1615], ["C", 1.0, 0.5, 0.1748], ["C", 0.1667, 0.8333, 0.1748], ["C", 0.0, 0.0, 0.1748], ["C", 0.1667, 0.3333, 0.1748], ["C", 0.3333, 0.6667, 0.1748], ["C", 0.3333, 0.1667, 0.1748], ["C", 0.5, 0.5, 0.1748], ["C", 0.6667, 0.8333, 0.1748], ["C", 0.5, 1.0, 0.1748], ["C", 0.6667, 0.3333, 0.1748], ["C", 0.8333, 0.6667, 0.1748], ["C", 0.8333, 0.1667, 0.1748], ["Si", 1.0, 0.5, 0.2153], ["Si", 0.1667, 0.8333, 0.2153], ["Si", 0.0, 0.0, 0.2153], ["Si", 0.1667, 0.3333, 0.2153], ["Si", 0.3333, 0.6667, 0.2153], ["Si", 0.3333, 0.1667, 0.2153], ["Si", 0.5, 0.5, 0.2153], ["Si", 0.6667, 0.8333, 0.2153], ["Si", 0.5, 1.0, 0.2153], ["Si", 0.6667, 0.3333, 0.2153], ["Si", 0.8333, 0.6667, 0.2153], ["Si", 0.8333, 0.1667, 0.2153], ["C", 0.1667, 0.6667, 0.2288], ["C", 0.3333, 0.0, 0.2288], ["C", 0.1667, 0.1667, 0.2288], ["C", 0.3333, 0.5, 0.2288], ["C", 0.5, 0.8333, 0.2288], ["C", 0.5, 0.3333, 0.2288], ["C", 0.6667, 0.6667, 0.2288], ["C", 0.8333, 0.0, 0.2288], ["C", 0.6667, 0.1667, 0.2288], ["C", 0.8333, 0.5, 0.2288], ["C", 0.0, 0.8333, 0.2288], ["C", 0.0, 0.3333, 0.2288], ["H", 0.1667, 0.6667, 0.2517], ["H", 0.3333, 0.0, 0.2517], ["H", 0.1667, 0.1667, 0.2517], ["H", 0.3333, 0.5, 0.2517], ["H", 0.5, 0.8333, 0.2517], ["H", 0.5, 0.3333, 0.2517], ["H", 0.6667, 0.6667, 0.2517], ["H", 0.8333, 0.0, 0.2517], ["H", 0.6667, 0.1667, 0.2517], ["H", 0.8333, 0.5, 0.2517], ["H", 0.0, 0.8333, 0.2517], ["H", 0.0, 0.3333, 0.2517], ["O", 0.8806, 0.735, 0.7188], ["B", 0.5633, 0.1971, 0.8628], ["O", 0.6626, 0.7694, 0.7416], ["O", 0.3178, 0.1358, 0.9658], ["B", 0.999, 0.5057, 0.9372], ["O", 0.9816, 0.9665, 0.9651], ["B", 0.3971, 0.6285, 0.9149], ["O", 0.2231, 0.23, 0.6615], ["O", 0.3224, 0.4848, 0.9256], ["B", 0.9175, 0.8795, 0.788], ["Be", 0.95, 0.1861, 0.8319], ["B", 0.8877, 0.5596, 0.8957], ["O", 0.5652, 0.1235, 0.6655], ["O", 0.3096, 0.987, 0.7813], ["O", 0.4733, 0.0824, 0.7207], ["O", 0.2679, 0.1693, 0.7074], ["B", 0.2921, 0.887, 0.798], ["O", 0.1521, 0.3848, 0.8778], ["O", 0.8884, 0.8427, 0.9226], ["B", 0.9059, 0.8341, 0.9515], ["O", 0.7744, 0.8266, 0.8789], ["B", 0.7964, 0.9425, 0.8667], ["O", 0.1625, 0.3232, 0.7558], ["Be", 0.1243, 0.65, 0.8261], ["O", 0.4285, 0.6057, 0.6632], ["B", 0.8248, 0.0593, 0.7851], ["B", 0.575, 0.7303, 0.7176], ["B", 0.9193, 0.3368, 0.6341], ["O", 0.199, 0.8112, 0.6222], ["Be", 0.2066, 0.9453, 0.8913], ["O", 0.3284, 0.623, 0.9661], ["O", 0.9871, 0.4674, 0.6197], ["Be", 0.03, 0.7759, 0.7331], ["Be", 0.2973, 0.4291, 0.7711], ["O", 0.287, 0.0278, 0.9212], ["B", 0.8761, 0.4638, 0.67], ["O", 0.7349, 0.4337, 0.666], ["O", 0.4473, 0.4785, 0.9671], ["O", 0.022, 0.6856, 0.7619], ["O", 0.1131, 0.6845, 0.7184], ["O", 0.0562, 0.9778, 0.7841], ["B", 0.1097, 0.6507, 0.6899], ["Be", 0.8275, 0.8868, 0.6354], ["O", 0.9384, 0.2604, 0.7329], ["O", 0.0888, 0.1636, 0.8378], ["O", 0.6788, 0.2648, 0.7455], ["O", 0.8816, 0.4818, 0.7315], ["O", 0.8114, 0.642, 0.6213], ["B", 0.5147, 0.398, 0.7537], ["O", 0.4791, 0.7675, 0.7093], ["O", 0.9677, 0.3366, 0.8439], ["Be", 0.9084, 0.8008, 0.6899], ["Be", 0.6323, 0.2758, 0.6519], ["B", 0.3281, 0.4897, 0.9567], ["O", 0.8805, 0.1942, 0.9652], ["Be", 0.733, 0.4982, 0.6351], ["Be", 0.2295, 0.7012, 0.8773], ["O", 0.1779, 0.314, 0.619], ["Be", 0.4157, 0.1776, 0.9085], ["B", 0.598, 0.0547, 0.9412], ["B", 0.9608, 0.0042, 0.6789], ["O", 0.2228, 0.6705, 0.674], ["B", 0.0948, 0.432, 0.8583], ["O", 0.9753, 0.6003, 0.6767], ["Be", 0.0229, 0.3075, 0.9519], ["O", 0.5154, 0.0306, 0.6193], ["O", 0.656, 0.3415, 0.6206], ["O", 0.144, 0.0405, 0.8775], ["O", 0.6276, 0.9612, 0.9268], ["B", 0.6068, 0.8342, 0.9382], ["O", 0.3033, 0.6509, 0.8996], ["O", 0.9967, 0.5115, 0.9662], ["O", 0.6358, 0.1831, 0.9289], ["O", 0.0933, 0.4995, 0.7523], ["O", 0.6651, 0.483, 0.7441], ["O", 0.8691, 0.7337, 0.791], ["O", 0.6693, 0.3532, 0.965], ["Be", 0.7194, 0.6567, 0.7292], ["O", 0.8623, 0.4499, 0.8791], ["O", 0.6745, 0.2329, 0.8481], ["O", 0.6817, 0.8386, 0.6209], ["O", 0.7275, 0.04, 0.7635], ["O", 0.6589, 0.8296, 0.9645], ["O", 0.8473, 0.7032, 0.9651], ["O", 0.6059, 0.632, 0.7033], ["B", 0.2371, 0.2411, 0.633], ["O", 0.4537, 0.2501, 0.7527], ["B", 0.5048, 0.0024, 0.6475], ["O", 0.9027, 0.1729, 0.8005], ["O", 0.8084, 0.9165, 0.789], ["O", 0.1977, 0.8187, 0.8781], ["B", 0.8361, 0.7677, 0.8982], ["O", 0.9857, 0.6125, 0.811], ["O", 0.5111, 0.0077, 0.9652], ["O", 0.0618, 0.9588, 0.6886], ["O", 0.8454, 0.8718, 0.6688], ["O", 0.1907, 0.8747, 0.9638], ["O", 0.4807, 0.524, 0.6202], ["O", 0.0434, 0.4135, 0.9263], ["B", 0.1639, 0.0318, 0.7106], ["Be", 0.7647, 0.1616, 0.74], ["B", 0.0266, 0.5725, 0.7422], ["O", 0.2697, 0.7862, 0.8147], ["O", 0.434, 0.8669, 0.6578], ["Be", 0.8861, 0.1761, 0.7035], ["O", 0.9665, 0.1249, 0.6849], ["O", 0.1534, 0.5802, 0.8525], ["O", 0.8533, 0.2042, 0.621], ["O", 0.9759, 0.9856, 0.621], ["Be", 0.6602, 0.8634, 0.767], ["O", 0.5164, 0.7915, 0.7859], ["Be", 0.1837, 0.4611, 0.9062], ["B", 0.4131, 0.6669, 0.791], ["O", 0.8176, 0.0506, 0.8531], ["O", 0.3084, 0.5406, 0.7952], ["O", 0.447, 0.1566, 0.8763], ["Be", 0.1822, 0.9979, 0.7668], ["Be", 0.4958, 0.5292, 0.6818], ["Be", 0.8368, 0.3463, 0.8557], ["O", 0.8358, 0.6516, 0.8878], ["B", 0.4186, 0.5929, 0.6345], ["B", 0.2634, 0.0092, 0.9505], ["B", 0.3167, 0.2584, 0.6836], ["B", 0.9582, 0.6738, 0.7892], ["Be", 0.2751, 0.7538, 0.6421], ["O", 0.7233, 0.1054, 0.7079], ["O", 0.338, 0.6491, 0.6208], ["O", 0.4507, 0.4678, 0.7624], ["Be", 0.4006, 0.7333, 0.6805], ["O", 0.9589, 0.5868, 0.9217], ["O", 0.3138, 0.1841, 0.6198], ["O", 0.5164, 0.3144, 0.9241], ["Be", 0.5802, 0.0826, 0.6988], ["O", 0.9019, 0.3506, 0.6633], ["O", 0.1462, 0.9504, 0.7343], ["O", 0.4518, 0.3717, 0.6831], ["B", 0.1214, 0.1072, 0.8578], ["B", 0.7474, 0.4138, 0.7408], ["B", 0.6046, 0.2883, 0.9397], ["O", 0.5394, 0.7135, 0.9212], ["B", 0.0642, 0.3581, 0.7475], ["B", 0.5239, 0.1877, 0.7395], ["O", 0.1777, 0.3563, 0.9666]]}, "definitions": "The barrier for holes is the channel's valence edge less the insulator's, and that for electrons is the insulator's conduction edge less the channel's. By our own rule, the glass's valence edge passes over one filled level for every 20 anions, which in oxides usually puts it 0.2 to 0.7 eV under the highest, and with nitrogen can put it further. Its conduction edge passes over up to as many empty levels that are spread over fewer than ten atoms.", "run_times": ["r²SCAN and HSE06 on the channel's crystal (8 atoms): 8 s on 16 vCPUs (Intel Xeon).", "melt, quench and vibrations of the glass with PET-MAD, 6 runs (138 atoms): 2,445 to 4,229 s each on 4 vCPUs (AMD EPYC).", "r²SCAN relaxation of the glass in the DFT code, 6 runs (138 atoms): 174 to 626 s each on 16 vCPUs (Intel Xeon).", "levels of the glass in the DFT code, once with HSE06 and twice with dielectric-dependent PBE0, 6 runs (138 atoms): 273 to 420 s each on 16 vCPUs (Intel Xeon).", "melt and quench of the insulator on the channel with PET-MAD, 10 runs (311 atoms): 763 to 2,041 s each on 16 vCPUs (AMD EPYC, Intel Xeon).", "r²SCAN relaxation of the stack in the DFT code, 10 runs (407 atoms): 198 to 306 s each on 16 vCPUs (Intel Xeon)."]}